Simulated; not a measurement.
{"property": "binding energies and charge levels of a defect pair", "host": "wurtzite AlN", "formula": "AlN", "space_group": "P6_3mc", "defect": "Ga on a site of Al next to Li on a site of Al", "symbol": "Ga_Al–Li_Al", "method": "The defects' values and the gaps are calculated by DFT, and not measured. The main ones are the hybrid HSE06's, with PBE0's and r²SCAN's beside them where those were obtained. The program is the DFT code (and for some runs version 0.2.0), a plane-wave PAW code, at 420 eV, with one mean-value k-point in each supercell. In every functional the cell is held at r²SCAN's lattice, and the host's sites and the distances between them are r²SCAN's. At each charge r²SCAN relaxed many starts in the small cell (sites, bonds made or broken, spins and random moves), and the best of those in the main cell. HSE06 then relaxed the best few at the charges that might be stable, with further starts where a carrier might settle on one atom. PBE0, whose gap is wider, relaxed HSE06's lowest states again. Charged cells have Kumagai and Oba's correction (Phys. Rev. B 89, 195205), by our own code, with the static permittivity. Band edges are the perfect crystal's in the same functional, a hybrid's from a coarse mesh plus r²SCAN's change to a fine one, and they aren't shifted to the measured gap. As a check of the size, r²SCAN's lowest structures were relaxed again in the large cell. There is no spin–orbit coupling, dispersion term or vibrational energy. Each run's spin is collinear and fixed. Open shells with no net spin were tried only on dangling bonds in a covalent crystal, or where some moments had turned over by themselves. Holes on separate anions were mostly tried only with parallel spins, so their net spin is undecided.", "known_error": "Against 60 measured levels of pairs, most of them in Si and none a deep one in an oxide, this method's HSE06 missed by 0.09 eV on average and by at most 0.42, so close levels or spins may be in the wrong order, and 14 of the 60 came out metastable or at or beyond a band's edge. Against 18 measured binding energies HSE06 missed by 0.21 eV on average and by at most 0.74, nearly always binding too strongly. Other functionals' values weren't checked against measurements. Levels in wide-gap oxides and nitrides are probably less sure, since they move with the share of exact exchange. The large cell moved about 95% of r²SCAN's levels and bindings by 0.09 eV or less, though it tends to move a layered host's further. Searching 61 defects again, with three times the random moves, found a lower state in HSE06 for 5 of them, by 0.2 to 0.5 eV, and at 7 of 183 stable charges.", "definitions": "The two parts are nearest neighbours of their kinds of site, and an interstitial lies beside its partner or on an atom beside it. A binding energy is the separate parts' energy less the pair's, so it's positive where they attract. At a fixed charge the parts share it in the cheapest way that their counted states allow, which may leave a hole (h⁺) or an electron (e⁻) to the crystal. At a given Fermi level each has its own stable charge, and electrons come and go at that level. A neutral defect is the lowest of its neutral state and its charged ones with their carriers given to the crystal, at the band's edge or self-trapped. Each charge has the lowest sites, shape and spin that were found for it, so a level may join states on unlike sites. Levels are thermodynamic. Stable charges, structures and unlabelled values are HSE06's. A level at or just beyond an edge is of a localised state, and may lie inside the real gap, above all where HSE06's is too narrow. Another functional's values are for the same charges, from its own valence band, and may lie outside its own gap. They're left out where no such state was obtained in it, or its lowest isn't counted. A state isn't counted if a carrier has over 30% of its weight spread on the far half of the atoms, so shallow, hydrogen-like levels are missing, and such a donor or acceptor shows as charged across the gap. Nor is one in which the host breaks down at an extreme charge, by joining its anions with more holes than the parts bring or by further atoms leaving their sites, though most that have a milder charge's shape do count, as do most pairs with v_O at +2. Such states weren't searched in full. A state's energy is its cell's less the perfect cell's, with its electrons exchanged at the valence band's top and no reservoir for its atoms. Its nearest atoms are in Å from its middle. An atom's moment is the spin in its share of the cell, which can be a neighbour's dangling bond's. A small v is a vacancy.", "notes_with_values_in_HSE06_unless_they_name_another_method": ["Some of these results are doubtful; see the notes after them."], "band_gap_eV": {"HSE06": 5.6, "PBE0": 6.32, "r2SCAN": 4.88}, "binding_energies": {"at_fixed_charge": [{"reaction": "Ga_Al(0) + Li_Al(+1) → Ga_Al–Li_Al(+1)", "binding_eV": {"HSE06": 0.0, "PBE0": 0.0, "r2SCAN": 0.02, "r2SCAN_in_the_large_cell": 0.02}}, {"reaction": "Ga_Al(0) + Li_Al(0) → Ga_Al–Li_Al(0)", "binding_eV": {"HSE06": 0.02, "PBE0": 0.02, "r2SCAN": 0.05, "r2SCAN_in_the_large_cell": 0.03}}, {"reaction": "Ga_Al(0) + Li_Al(-1) → Ga_Al–Li_Al(-1)", "binding_eV": {"HSE06": 0.0, "PBE0": 0.0, "r2SCAN": 0.0, "r2SCAN_in_the_large_cell": 0.0}}, {"reaction": "Ga_Al(0) + Li_Al(-2) → Ga_Al–Li_Al(-2)", "binding_eV": {"HSE06": -0.01, "PBE0": -0.01, "r2SCAN": -0.01, "r2SCAN_in_the_large_cell": 0.0}}], "by_fermi_level_in_HSE06": [{"fermi_level": "the valence band's top", "reaction": "Ga_Al(0) + Li_Al(+1) → Ga_Al–Li_Al(+1)", "doubt": "Undecided, since in HSE06 it would move by -0.5 eV with the rearranged states that aren't counted.", "binding_eV": {"HSE06": 0.0}}, {"fermi_level": "mid-gap", "reaction": "Ga_Al(0) + Li_Al(-2) → Ga_Al–Li_Al(-2)", "binding_eV": {"HSE06": -0.01}}, {"fermi_level": "the conduction band's bottom", "reaction": "Ga_Al(0) + Li_Al(-2) → Ga_Al–Li_Al(-2)", "binding_eV": {"HSE06": -0.01}}], "between_neutral_defects_in_HSE06": {"binding_eV": {"HSE06": 0.02}, "with_their_carriers_in_the_crystal": []}, "further_apart_in_r2SCAN": {"charge": -2, "about": "Some pairings beyond nearest neighbours, on the nearest pair's kinds of site, each relaxed once at its spin, with no search. A negative energy means that it's bound more strongly.", "pairings": [{"sites_apart_Å": 4.37, "energy_above_the_nearest_pair_eV": {"r2SCAN": -0.02}}, {"sites_apart_Å": 4.37, "energy_above_the_nearest_pair_eV": {"r2SCAN": -0.01}}, {"sites_apart_Å": 4.37, "energy_above_the_nearest_pair_eV": {"r2SCAN": 0.0}}]}}, "stable_charges_in_HSE06": [1, 0, -1, -2], "charge_transition_levels": [{"transition": "(+1/0)", "above_valence_band_eV": {"HSE06": 0.46, "PBE0": 0.83, "r2SCAN": 0.05, "r2SCAN_in_the_large_cell": 0.07}, "below_conduction_band_in_HSE06_eV": 5.14}, {"transition": "(0/-1)", "above_valence_band_eV": {"HSE06": 1.12, "PBE0": 1.49, "r2SCAN": 0.68, "r2SCAN_in_the_large_cell": 0.66}, "below_conduction_band_in_HSE06_eV": 4.48}, {"transition": "(-1/-2)", "above_valence_band_eV": {"HSE06": 1.82, "PBE0": 2.19, "r2SCAN": 1.36, "r2SCAN_in_the_large_cell": 1.36}, "below_conduction_band_in_HSE06_eV": 3.78}], "parts_alone": {"Ga_Al": {"stable_charges_in_HSE06": [0], "charge_transition_levels": []}, "Li_Al": {"stable_charges_in_HSE06": [1, 0, -1, -2], "charge_transition_levels": [{"transition": "(+1/0)", "above_valence_band_eV": {"HSE06": 0.48, "PBE0": 0.85, "r2SCAN": 0.08, "r2SCAN_in_the_large_cell": 0.07}, "below_conduction_band_in_HSE06_eV": 5.12}, {"transition": "(0/-1)", "above_valence_band_eV": {"HSE06": 1.1, "PBE0": 1.47, "r2SCAN": 0.63, "r2SCAN_in_the_large_cell": 0.63}, "below_conduction_band_in_HSE06_eV": 4.5}, {"transition": "(-1/-2)", "above_valence_band_eV": {"HSE06": 1.81, "PBE0": 2.18, "r2SCAN": 1.35, "r2SCAN_in_the_large_cell": 1.36}, "below_conduction_band_in_HSE06_eV": 3.79}]}}, "states": [{"method": "HSE06", "charge": 2, "stable_for_fermi_levels_eV": null, "net_spin_μB": 2, "structure": "One Ga lies on a 4-fold site of Al, with 4 N at 1.92 to 1.95 Å. One Li lies 0.39 Å from a 4-fold site of Al, with 4 N at 2.03 to 2.47 Å. Those two atoms are 3.21 Å apart. Its largest moments, in μB, are 0.73 on N, 0.73 on N, 0.73 on N, -0.73 on N and 0.15 on Li. With opposed moments it may be a broken-symmetry stand-in, in which case the true spin state and the gaps to other spins may differ.", "energy_eV": {"HSE06": -2904.337}, "of_which_Kumagai_Oba_correction_eV": 0.745}, {"method": "HSE06", "charge": 1, "stable_for_fermi_levels_eV": [0.0, 0.46], "net_spin_μB": 3, "structure": "One Li lies on a 4-fold site of Al, with 4 N at 2.01 to 2.10 Å. One Ga lies on a 4-fold site of Al, with 4 N at 1.92 to 1.96 Å. Those two atoms are 3.05 Å apart. Its largest moments, in μB, are 0.72 on N, 0.71 on N, 0.70 on N, 0.24 on N and 0.14 on Li.", "energy_eV": {"HSE06": -2904.486}, "of_which_Kumagai_Oba_correction_eV": 0.179, "nearest_atoms": ["Li -0.78 -0.45 1.23", "Ga 0.78 0.45 -1.23", "N -0.82 -0.47 -1.77", "N 2.37 -0.48 -1.79", "N 0.78 2.29 -1.79", "N 0.96 0.56 0.72", "N -0.77 -0.45 3.24", "N -2.52 0.56 0.65", "N -0.77 -2.47 0.65"], "next_state_found": {"method": "HSE06", "higher_by_eV": {"HSE06": 0.04}, "net_spin_μB": 1, "structure": "One Ga lies on a 4-fold site of Al, with 4 N at 1.92 to 1.96 Å. One Li lies on a 4-fold site of Al, with 4 N at 1.97 to 2.12 Å. Those two atoms are 3.08 Å apart. Its largest moments, in μB, are -0.74 on N, 0.73 on N and 0.72 on N. With opposed moments it may be a broken-symmetry stand-in, in which case the true spin state and the gaps to other spins may differ."}}, {"method": "HSE06", "charge": 0, "stable_for_fermi_levels_eV": [0.46, 1.12], "net_spin_μB": 2, "structure": "One Li lies on a 4-fold site of Al, with 4 N at 1.90 to 2.27 Å. One Ga lies on a 4-fold site of Al, with 4 N at 1.92 to 1.95 Å. Those two atoms are 3.32 Å apart. Its largest moments, in μB, are 0.75 on N and 0.72 on N.", "energy_eV": {"HSE06": -2904.025}, "of_which_Kumagai_Oba_correction_eV": 0, "nearest_atoms": ["Li 0.85 0.49 -1.33", "Ga -0.85 -0.49 1.33", "N 0.73 2.34 -1.76", "N 2.39 -0.54 -1.77", "N -2.40 0.46 0.72", "N -0.80 -2.32 0.72", "N 0.79 0.45 0.93", "N -0.81 -0.47 3.28", "N -1.01 -0.58 -1.83"], "next_state_found": {"method": "HSE06", "higher_by_eV": {"HSE06": 0.04}, "net_spin_μB": 2, "structure": "One Ga lies on a 4-fold site of Al, with 4 N at 1.91 to 1.95 Å. One Li lies on a 4-fold site of Al, with 4 N at 1.89 to 2.26 Å. Those two atoms are 2.89 Å apart. Its largest moments, in μB, are 0.75 on N, 0.71 on N and 0.10 on N."}}, {"method": "HSE06", "charge": -1, "stable_for_fermi_levels_eV": [1.12, 1.82], "net_spin_μB": 1, "structure": "One Li lies on a 4-fold site of Al, with 4 N at 1.95 to 2.36 Å. One Ga lies on a 4-fold site of Al, with 4 N at 1.92 to 1.97 Å. Those two atoms are 3.28 Å apart. Its largest moments, in μB, are 0.74 on N.", "energy_eV": {"HSE06": -2902.908}, "of_which_Kumagai_Oba_correction_eV": 0.224, "nearest_atoms": ["Li 0.80 0.46 -1.35", "Ga -0.80 -0.46 1.35", "N -2.35 0.49 0.77", "N -0.75 -2.29 0.77", "N 0.84 0.49 1.00", "N -0.86 -0.50 -1.73", "N 2.46 -0.50 -1.72", "N 0.80 2.38 -1.72", "N -0.75 -0.44 3.32"], "next_state_found": {"method": "HSE06", "higher_by_eV": {"HSE06": 0.03}, "net_spin_μB": 1, "structure": "One Ga lies on a 4-fold site of Al, with 4 N at 1.91 to 1.94 Å. One Li lies on a 4-fold site of Al, with 4 N at 1.95 to 2.32 Å. Those two atoms are 3.25 Å apart. Its largest moments, in μB, are 0.77 on N."}}, {"method": "HSE06", "charge": -2, "stable_for_fermi_levels_eV": [1.82, 5.6], "net_spin_μB": 0, "structure": "One Ga lies on a 4-fold site of Al, with 4 N at 1.88 to 1.97 Å. One Li lies on a 4-fold site of Al, with 4 N at 2.01 to 2.06 Å. Those two atoms are 3.03 Å apart.", "energy_eV": {"HSE06": -2901.085}, "of_which_Kumagai_Oba_correction_eV": 0.855, "nearest_atoms": ["Ga 0.77 0.45 -1.22", "Li -0.77 -0.45 1.22", "N 0.89 0.51 0.65", "N -0.81 -0.47 -1.90", "N 0.78 2.30 -1.91", "N 2.38 -0.47 -1.91", "N -2.43 0.52 0.58", "N -0.77 -2.37 0.57", "N -0.77 -0.44 3.28"]}], "search": {"charges_tried": [-4, -3, -2, -1, 0, 1, 2, 3, 4], "r2SCAN_relaxations_in_the_small_cell": 504, "r2SCAN_relaxations_in_the_main_cell": 63, "HSE06_relaxations": 23}, "host_crystal": {"lattice": "relaxed in r²SCAN", "primitive_cell_Å": ["3.1066 0.0000 0.0000", "-1.5533 2.6904 0.0000", "0.0000 0.0000 4.9785"], "atoms_Å": ["Al 0.0000 1.7936 0.0010", "Al 1.5533 0.8968 2.4902", "N 0.0000 1.7936 1.9008", "N 1.5533 0.8968 4.3900"], "static_permittivity_in_r2SCAN_xx_yy_zz": [7.7, 7.7, 9.1], "supercells": {"small": {"atoms": 72, "nearest_image_Å": 9.6}, "main": {"atoms": 160, "nearest_image_Å": 12.4, "matrix": [[-4, 0, 0], [1, -2, 2], [2, 5, 0]], "k_point": [0.188, 0.145, 0.25]}, "large": {"atoms": 320, "nearest_image_Å": 15.9}}}, "notes_on_the_results": {"notes_with_values_in_HSE06_unless_they_name_another_method": ["Ga_Al–Li_Al(+1) has another spin within 0.1 eV, so its spin is undecided.", "Li_Al(+1) has another spin within 0.1 eV, so its spin is undecided.", "Li_Al(+3) has a state in which atoms of the host have joined or left their sites to take the further holes, which isn't counted. It would lie under the less positive charges for a Fermi level below 0.23 eV.", "Li_Al(+4) has a state in which atoms of the host have joined or left their sites to take the further holes, which isn't counted. It would lie under the less positive charges for a Fermi level below 0.09 eV."]}, "run_times": ["search of many r²SCAN relaxations, four at a time, in the small cell, 12 runs (72 atoms): 370 to 1,122 s each on 16 vCPUs (AMD EPYC, Intel Xeon).", "r²SCAN relaxation, in the main cell, 67 runs: 26 to 274 s each on 8 vCPUs (AMD EPYC, Intel Xeon).", "HSE06 band edges, in the primitive cell (4 atoms): 8 s on 32 vCPUs (AMD EPYC).", "r²SCAN band edges, in the primitive cell, 2 runs (4 atoms): 6 to 10 s each on 32 vCPUs (AMD EPYC).", "HSE06 relaxation, in the main cell, 24 runs: 5 to 300 s each on one H100.", "r²SCAN relaxation, in the large cell: 29 s on 32 vCPUs (AMD EPYC).", "r²SCAN relaxation, in the large cell, 5 runs: 5 to 8 s each on one H100.", "PBE0 relaxation, in the main cell, 6 runs: 4 to 9 s each on one H100.", "PBE0 band edges, in the primitive cell (4 atoms): 9 s on 32 vCPUs (AMD EPYC)."]}